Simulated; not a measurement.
{"formula": "TbIr4B4", "space_group": "P4_2/n", "property": "surface energy and work function", "of": {"face": "(1 1 0)", "terminations": ["IrB, with IrB at 0.63 Å beneath it as cut", "Ir, with B at 0.59 Å beneath it as cut"]}, "method": {"name": "r²SCAN on a slab", "program": "our DFT code", "known_error": "In our r²SCAN tests, work functions were 0.2 eV too low on average and up to 0.7 (37 faces of 16 crystals), and five elements' mean surface energies within 21% of measurement; compounds' are untested."}, "notes": ["The surface stress is rough: in our test on one face of a metal, it went from 0.8 to 1.9 N/m with the mesh and the thickness.", "The slab's two sides differ, so its energy and stress are their means, and any pair of numbers is in the order of the terminations.", "The slab is bare and stoichiometric. A learned potential (PET-OMat) chose its cut and starting positions, from which r²SCAN relaxed it, with its middle held. A reconstruction may have been missed, and no other thickness was tried.", "The values leave out spin–orbit coupling.", "The remaining notes are on the crystal's structure and ground state.", "Tb is calculated as trivalent, with its 4f electrons held in the core, so their moment and levels are left out. Its PAW file is pslibrary's, regenerated with an added f projector that was set by agreement with VASP.", "The ground state's values with spin–orbit coupling are our DFT code's without it, plus the changes that VASP finds in r²SCAN, since our DFT code can't add it with our PAW files that hold 4f electrons in the core."], "structure": {"origin_choice": 2, "cell": {"a": 7.604, "c": 3.962}, "sites": [["Tb", "2a", 0.25, 0.25, 0.25], ["Ir", "8g", 0.0895, 0.6408, 0.1381], ["B", "8g", 0.0273, 0.9072, 0.1399]], "relaxed_in": "r²SCAN", "starting_structure": "a calculated one from the Materials Project", "slab": {"atoms": 36, "thickness_A": 10.8, "surface_cell": {"a": 3.96, "b": 10.75, "gamma": 90.0}}}, "values": {"mean_surface_energy_J_per_m2": 2.22, "work_function_eV": [5.4, 4.54], "mean_tensile_surface_stress_averaged_over_directions_N_per_m": 0.9, "outer_atoms_move_out_from_slab_middle_A": [{"B": -0.28, "Ir": -0.4}, {"Ir": -0.09}]}, "ground_state": {"method": "r²SCAN", "program": "our DFT code", "energy_above_hull_meV_per_atom": 0, "magnetic_order_without_4f_moments": "none"}, "notes_on_the_results": {"notes": ["The cut breaks 23.5 Ir–Ir (2.88 to 2.95 Å), 9.4 Ir–B (2.08 Å), 9.4 Tb–B (2.87 to 3.14 Å) and 9.4 Tb–Ir (3.12 to 3.24 Å) bonds per nm², besides 4.7 Tb–B (3.42 Å) contacts, for the two new faces together.", "Another cut of this face gives 2.07 J/m²."]}, "run_times": {"this_property": ["The learned potential PET-OMat, first guess at the structure, which DFT may not use (18 atoms): 15 s on 4 vCPUs (AMD EPYC).", "The learned potential PET-OMat, screening and relaxations of candidate slabs, 4 runs: from 1.8 min (at most 112 atoms, 1 face) to 5.3 min (at most 112 atoms, 13 faces) on 16 vCPUs, summing to 12 min.", "Our DFT code, r²SCAN relaxation in a fixed cell, 5 runs (cell with vacuum): from 85 s (54 atoms, 25 k-points, 7 steps) to 4.5 min (72 atoms, 25 k-points, 13 steps) on 16 vCPUs (Intel Xeon), summing to 13 min.", "Our DFT code, r²SCAN single point, 10 runs: from 35 s (18 atoms, 1,088 k-points) to 4.5 min (72 atoms, 56 k-points, cell with vacuum) on 16 vCPUs (Intel Xeon), summing to 25 min.", "Together these used 13 vCPU-hours.", "These runs were for 5 cuts of its faces together."]}}